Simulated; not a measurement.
{"material": "amorphous SiO₂/largely crystalline HfO₂ with an oxide layer of 75% In and 25% Ge", "family": "dipole layers between amorphous silica and largely crystalline hafnia", "design": {"dopant": "Ge", "codopant": "In", "share": 75}, "added_cations_1e14_per_cm2": {"Ge": 1.81, "In": 5.44}, "method": "Learned potentials made this structure. NEP89 quenched the two films, and PET-MAD relaxed them, and then, with every mass set to 25 u, melted the middle of the stack at 5000 K, held it at 3200 K for 4.5 ps, cooled it to 1400 K in 9 ps and then to 100 K, and relaxed it. r²SCAN at 500 eV (PAW, Γ point, dipole correction) then relaxed it for up to 12 steps, towards 0.12 eV/Å. Atoms tagged 0 stayed where the potentials put them, and those tagged 2 moved as one body. The undoped stacks' and crystalline oxides' values were calculated beforehand in the DFT code, with the same PAW files. A threshold shift is the vacuum step of a blank, which is the same stack with a layer of HfO₂, less this stack's.", "check_against_measurements": "This method missed its check: for six elements, differences between mean shifts were 0.32 V off, where 0.25 was allowed and predicting no change gives 0.44. That supports a large change's direction, and not its size. The other quantities are unchecked. No measured shift was compared for Ge. No measured shift was compared for In.", "limits": "There is no silicon channel, gate metal or fixed charge, and the layer was put at the interface by hand. The potentials have no explicit long-range electrostatics. PET-MAD's energies favour large dipoles more than r²SCAN's do, so it probably exaggerates differences between layers. The slab's free faces can set its gap. The melt's height is fixed by an assumed volume for each oxide, which the added thickness mostly repeats.", "note": "This is one small glass. Its step scatters from glass to glass by 0.6 to 1.2 V, depending on the layer, so only the mean of many is a prediction. A state's shares are as the DFT code divides it among the atoms, and another division would give other shares.", "zero_of_the_shifts": "The blank only adds HfO₂ to HfO₂, which should shift nothing, yet its vacuum step lies 0.26 ± 0.05 V from that of the stack with no layer, for an unknown cause. So the zero of these shifts is unsure by about that much, and those from the blank were mostly more negative than the measured ones. This layer's mean shift is negative from the blank and positive from the stack with no layer, so the calculation doesn't show which way it moves a threshold.", "threshold_shift_of_all_cells_V": {"mean": -0.143, "standard_error": 0.076, "cells": 127, "mean_from_the_stack_with_no_layer": 0.118}, "r2SCAN": {"vacuum_step_hafnia_less_silica_eV": -1.692, "slab_gap_eV": 3.295, "highest_filled_state_shares": {"Si": 0.01, "O": 0.94, "Hf": 0.05, "In": 0.01, "Ge": 0.0}, "lowest_empty_state_shares": {"Si": 0.03, "O": 0.55, "Hf": 0.05, "In": 0.36, "Ge": 0.02}, "threshold_shift_V": 0.092, "largest_force_left_eV_per_angstrom": 0.089, "dopants": {"Ge": {"effective_coordination_number": 4.36, "oxygen_bond_angstrom": 1.795, "share_of_its_oxygens_on_Si": 0.0, "share_of_its_oxygens_on_Hf": 0.78}, "In": {"effective_coordination_number": 4.71, "oxygen_bond_angstrom": 2.118, "share_of_its_oxygens_on_Si": 0.35, "share_of_its_oxygens_on_Hf": 0.61}}, "Si_O_Si_bridges": 42, "oxygens_on_one_Si": 13, "O_O_bonds": 0}, "structure_from_the_learned_potentials": {"cell_angstrom": [10.5, 10.5, 29.0], "elements": "Si Si Si Si O Si O O O O O O O O Si O Si O O O O Si Si O Si O Si Si O Si O Si O O Si O O Si Si O Si O O O Si O Si O O O O O O O O Si O O O Si O O O O O O Si O O O Si O O O O Hf Hf Hf O O Hf O Hf O Hf O O Hf O O Hf Hf O O Hf Hf O O Hf Hf O O O O Hf O O Hf O Hf O O Hf O O O O O O O Hf O O O O Hf Hf O O O O O Hf Hf O O O O O O O O Hf Hf O O In Ge In Ge O In In O O In O O O O O O O In O", "tags": "101101010100101010011001100100000010100100011100110111110010110101011110122222222111122111122121111111221112212121212212111211212211122212122222111111111111111111111", "positions_angstrom": [[5.403, 9.305, 11.978], [0.029, 0.477, 6.369], [5.513, 3.685, 12.317], [2.251, 2.12, 10.17], [0.359, 4.674, 5.73], [8.261, 3.0, 11.601], [9.82, 3.483, 7.752], [8.091, 1.429, 11.865], [0.684, 6.24, 7.94], [6.989, 9.528, 11.971], [0.181, 1.954, 5.718], [3.672, 9.9, 8.021], [0.111, 7.329, 10.245], [10.15, 7.222, 5.741], [4.455, 3.89, 9.664], [7.643, 7.976, 5.819], [10.35, 6.043, 9.291], [6.54, 6.491, 7.617], [8.519, 3.264, 5.449], [4.683, 9.853, 10.638], [1.445, 8.467, 12.138], [5.299, 6.483, 8.629], [2.772, 0.63, 7.42], [3.312, 6.721, 13.964], [8.358, 10.345, 11.638], [7.267, 3.893, 7.671], [9.726, 9.904, 8.89], [4.785, 6.55, 13.238], [4.418, 3.445, 8.12], [9.18, 8.419, 6.245], [9.658, 9.838, 5.57], [4.358, 3.107, 6.55], [4.987, 6.878, 5.538], [2.139, 1.494, 8.648], [7.761, 4.195, 17.999], [1.559, 10.446, 6.578], [4.21, 4.403, 16.027], [0.732, 6.16, 6.31], [6.57, 6.749, 6.028], [5.211, 7.988, 9.156], [3.713, 6.039, 6.201], [9.44, 8.628, 7.864], [3.912, 6.239, 7.805], [5.24, 3.063, 10.837], [4.022, 9.053, 9.386], [4.848, 5.15, 12.466], [8.556, 4.02, 8.626], [9.779, 0.637, 7.814], [4.916, 2.784, 13.536], [9.478, 4.508, 18.015], [2.232, 6.563, 5.808], [0.813, 2.428, 10.861], [5.23, 5.33, 9.749], [9.502, 9.826, 12.611], [8.258, 3.223, 9.988], [0.496, 3.9, 11.466], [7.074, 5.351, 5.378], [8.817, 5.601, 8.949], [9.582, 3.688, 12.217], [9.993, 3.36, 6.141], [0.403, 4.826, 10.16], [3.022, 1.207, 11.218], [3.708, 4.437, 5.853], [0.622, 9.782, 9.728], [3.584, 1.677, 6.461], [1.494, 4.622, 12.509], [7.146, 3.866, 6.047], [5.076, 7.719, 12.175], [2.681, 8.25, 9.854], [8.605, 10.098, 10.029], [1.223, 8.499, 10.513], [5.812, 2.971, 5.816], [0.757, 5.212, 15.955], [0.773, 6.627, 23.569], [7.776, 6.627, 23.562], [4.276, 0.008, 22.091], [6.025, 2.672, 23.192], [7.775, 0.01, 22.093], [6.025, 4.143, 21.799], [9.528, 6.672, 21.606], [9.524, 2.672, 23.198], [6.237, 4.251, 18.926], [6.987, 6.539, 16.083], [7.627, 0.327, 19.953], [0.778, 9.287, 18.155], [6.027, 6.671, 21.606], [9.526, 4.143, 21.808], [4.368, 4.428, 18.046], [5.732, 6.62, 14.54], [4.241, 5.737, 19.899], [7.508, 9.322, 18.313], [7.776, 5.258, 22.089], [7.771, 3.82, 23.619], [0.798, 5.344, 19.82], [0.776, 5.26, 22.094], [5.503, 2.727, 15.703], [2.79, 3.388, 18.827], [8.098, 7.909, 19.552], [0.998, 4.049, 17.66], [2.327, 1.582, 19.486], [0.562, 7.594, 14.56], [5.714, 8.426, 19.086], [2.522, 1.423, 21.609], [2.524, 9.396, 21.808], [9.461, 1.314, 19.459], [0.791, 0.141, 19.92], [4.238, 0.64, 19.864], [0.773, 0.01, 22.095], [6.027, 1.42, 21.609], [6.263, 6.517, 19.436], [2.522, 6.674, 21.611], [5.028, 2.472, 17.693], [4.275, 5.259, 22.09], [7.73, 6.022, 17.906], [4.277, 6.625, 23.564], [1.668, 0.841, 14.097], [9.524, 9.394, 21.803], [4.276, 3.818, 23.617], [10.225, 7.522, 17.356], [6.026, 9.392, 21.802], [6.08, 1.672, 19.282], [7.968, 2.568, 18.67], [7.953, 5.394, 20.133], [0.775, 1.378, 23.57], [0.47, 2.524, 19.08], [9.504, 6.453, 19.299], [2.525, 2.672, 23.195], [6.063, 0.213, 17.902], [7.774, 9.069, 23.619], [0.772, 9.07, 23.62], [9.406, 10.277, 18.13], [7.11, 8.527, 16.455], [2.303, 6.704, 19.529], [2.524, 7.922, 23.196], [4.276, 9.067, 23.618], [0.776, 3.82, 23.622], [3.798, 1.189, 15.488], [7.776, 1.377, 23.568], [2.556, 5.699, 17.741], [4.274, 1.376, 23.564], [2.525, 4.145, 21.806], [9.525, 1.423, 21.612], [6.026, 7.921, 23.192], [9.524, 7.921, 23.192], [7.061, 4.025, 16.464], [1.33, 2.5, 16.466], [0.504, 9.626, 13.921], [10.269, 6.613, 15.827], [4.238, 9.59, 18.168], [2.035, 0.97, 15.953], [6.574, 1.158, 15.303], [5.566, 9.938, 15.333], [3.495, 1.236, 13.187], [2.91, 3.637, 10.067], [4.792, 10.06, 13.296], [1.468, 6.533, 13.031], [5.291, 6.298, 17.468], [7.11, 3.791, 12.427], [4.15, 8.728, 16.198], [0.528, 7.875, 19.65], [2.627, 8.367, 18.481], [2.423, 0.402, 17.828], [0.958, 9.963, 16.087], [3.68, 6.625, 16.068], [8.7, 6.326, 15.179]]}, "structure_after_r2SCAN": {"cell_angstrom": [10.5, 10.5, 29.0], "elements": "Si Si Si Si O Si O O O O O O O O Si O Si O O O O Si Si O Si O Si Si O Si O Si O O Si O O Si Si O Si O O O Si O Si O O O O O O O O Si O O O Si O O O O O O Si O O O Si O O O O Hf Hf Hf O O Hf O Hf O Hf O O Hf O O Hf Hf O O Hf Hf O O Hf Hf O O O O Hf O O Hf O Hf O O Hf O O O O O O O Hf O O O O Hf Hf O O O O O Hf Hf O O O O O O O O Hf Hf O O In Ge In Ge O In In O O In O O O O O O O In O", "tags": "101101010100101010011001100100000010100100011100110111110010110101011110122222222111122111122121111111221112212121212212111211212211122212122222111111111111111111111", "positions_angstrom": [[5.38, 9.244, 11.9], [0.029, 0.477, 6.369], [5.502, 3.641, 12.232], [2.256, 2.124, 10.155], [0.359, 4.674, 5.73], [8.244, 2.984, 11.59], [9.82, 3.483, 7.752], [8.038, 1.415, 11.85], [0.684, 6.24, 7.94], [6.957, 9.493, 11.916], [0.181, 1.954, 5.718], [3.672, 9.9, 8.021], [0.14, 7.293, 10.259], [10.15, 7.222, 5.741], [4.458, 3.89, 9.649], [7.643, 7.976, 5.819], [10.356, 6.018, 9.291], [6.54, 6.491, 7.617], [8.519, 3.264, 5.449], [4.667, 9.86, 10.592], [1.468, 8.492, 12.09], [5.299, 6.483, 8.629], [2.772, 0.63, 7.42], [3.269, 6.707, 13.803], [8.312, 10.335, 11.601], [7.267, 3.893, 7.671], [9.726, 9.904, 8.89], [4.729, 6.496, 13.08], [4.418, 3.445, 8.12], [9.18, 8.419, 6.245], [9.658, 9.838, 5.57], [4.358, 3.107, 6.55], [4.987, 6.878, 5.538], [2.139, 1.494, 8.648], [7.712, 4.152, 17.833], [1.559, 10.446, 6.578], [4.191, 4.341, 15.841], [0.732, 6.16, 6.31], [6.57, 6.749, 6.028], [5.224, 7.992, 9.136], [3.713, 6.039, 6.201], [9.44, 8.628, 7.864], [3.912, 6.239, 7.805], [5.276, 3.012, 10.751], [4.019, 9.036, 9.357], [4.765, 5.072, 12.357], [8.556, 4.02, 8.626], [9.779, 0.637, 7.814], [4.919, 2.713, 13.424], [9.422, 4.454, 17.835], [2.232, 6.563, 5.808], [0.816, 2.399, 10.849], [5.239, 5.326, 9.74], [9.444, 9.782, 12.557], [8.26, 3.213, 9.981], [0.481, 3.859, 11.461], [7.074, 5.351, 5.378], [8.817, 5.601, 8.949], [9.571, 3.645, 12.213], [9.993, 3.36, 6.141], [0.386, 4.788, 10.149], [3.039, 1.182, 11.159], [3.708, 4.437, 5.853], [0.622, 9.767, 9.709], [3.584, 1.677, 6.461], [1.486, 4.577, 12.493], [7.146, 3.866, 6.047], [5.062, 7.65, 12.014], [2.687, 8.216, 9.809], [8.586, 10.108, 10.0], [1.239, 8.487, 10.473], [5.812, 2.971, 5.816], [0.686, 5.154, 15.781], [0.713, 6.576, 23.359], [7.716, 6.575, 23.352], [4.216, -0.044, 21.881], [5.965, 2.621, 22.982], [7.715, -0.042, 21.883], [5.965, 4.092, 21.589], [9.467, 6.62, 21.396], [9.464, 2.62, 22.988], [6.178, 4.233, 18.723], [6.944, 6.469, 15.886], [7.573, 0.259, 19.748], [0.716, 9.23, 17.972], [5.966, 6.619, 21.396], [9.466, 4.092, 21.598], [4.316, 4.363, 17.844], [5.692, 6.562, 14.362], [4.176, 5.685, 19.695], [7.478, 9.264, 18.123], [7.716, 5.206, 21.879], [7.711, 3.768, 23.409], [0.745, 5.29, 19.619], [0.716, 5.208, 21.884], [5.509, 2.664, 15.536], [2.739, 3.328, 18.631], [8.026, 7.841, 19.351], [0.94, 3.994, 17.471], [2.266, 1.534, 19.292], [0.506, 7.546, 14.42], [5.658, 8.379, 18.884], [2.462, 1.372, 21.399], [2.464, 9.344, 21.598], [9.403, 1.271, 19.256], [0.73, 0.089, 19.718], [4.186, 0.571, 19.674], [0.713, -0.042, 21.885], [5.967, 1.369, 21.399], [6.198, 6.471, 19.23], [2.461, 6.623, 21.401], [5.0, 2.412, 17.518], [4.215, 5.207, 21.88], [7.684, 5.973, 17.709], [4.217, 6.573, 23.354], [1.618, 0.823, 13.967], [9.464, 9.343, 21.593], [4.216, 3.766, 23.407], [10.137, 7.468, 17.171], [5.966, 9.341, 21.592], [6.021, 1.583, 19.086], [7.905, 2.523, 18.499], [7.904, 5.32, 19.921], [0.715, 1.326, 23.359], [0.414, 2.471, 18.894], [9.449, 6.398, 19.1], [2.465, 2.62, 22.985], [6.028, 0.144, 17.689], [7.714, 9.017, 23.409], [0.712, 9.018, 23.41], [9.35, 10.232, 17.935], [7.097, 8.462, 16.258], [2.249, 6.647, 19.323], [2.464, 7.871, 22.986], [4.216, 9.015, 23.408], [0.715, 3.769, 23.412], [3.762, 1.141, 15.35], [7.715, 1.326, 23.358], [2.501, 5.638, 17.539], [4.214, 1.324, 23.354], [2.465, 4.093, 21.596], [9.464, 1.372, 21.402], [5.966, 7.869, 22.982], [9.464, 7.87, 22.982], [7.038, 3.959, 16.287], [1.276, 2.448, 16.3], [0.478, 9.594, 13.814], [10.197, 6.548, 15.648], [4.179, 9.534, 17.958], [1.997, 0.926, 15.798], [6.581, 1.101, 15.136], [5.612, 9.862, 15.197], [3.485, 1.164, 13.116], [2.916, 3.643, 10.074], [4.749, 9.957, 13.221], [1.419, 6.512, 12.892], [5.238, 6.253, 17.272], [7.091, 3.803, 12.39], [4.131, 8.683, 16.004], [0.475, 7.818, 19.455], [2.567, 8.298, 18.26], [2.385, 0.355, 17.649], [0.919, 9.91, 15.935], [3.625, 6.599, 15.902], [8.643, 6.252, 14.972]]}, "run_times": ["melt and quench of 2 cells with the learned potential PET-MAD, 64 runs (165 atoms): 2,403 to 6,592 s each on 4 vCPUs (AMD EPYC, Intel Xeon).", "r²SCAN relaxation, 128 runs (165 atoms): 144 to 1,420 s each on 16 vCPUs (AMD EPYC, Intel Xeon).", "HSE06 single point, 4 runs (165 atoms): 436 to 690 s each on 16 vCPUs (AMD EPYC, Intel Xeon)."]}